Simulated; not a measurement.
{"formula": "NiAu2(NH3)2(CN)4", "space_group": "C2/c", "property": "magnetic ground state among collinear orders", "method": {"name": "r²SCAN+rVV10", "program": "dft", "known_error": "On insulators without a U in our tests, it told rightly whether a magnet has a net moment or is an antiferromagnet in 124 of 135, missed measured ordered moments by 0.4 μB on average, and gave an order to 9 of 22 that really have none. Its competing phases and elements may have used one too. Put on one zero, their energies agreed within 0.13 meV per atom in nine of ten, but about one magnetic run in fifty ended in another state."}, "notes": ["The moments are spins alone, and a site's is that within a sphere whose radius is about 0.4 of its atom's shortest bond.", "The values with spin–orbit coupling rest on a further run, with no atom moved and the spins started along c. All the others leave it out.", "Without a U, the gap in r²SCAN+rVV10 of a compound with moments on an open d shell can be several times too narrow.", "With spin–orbit coupling a gap in r²SCAN+rVV10 is usually too narrow, so it needn't be nearer the real one than the gap without."], "caution": "Some of these results are doubtful; see the notes after them.", "structure": {"cell": {"a": 17.546, "b": 10.155, "c": 6.017, "beta": 109.64}, "sites": [["Ni", "4c", 0.25, 0.25, 0], ["Au", "4a", 0, 0, 0], ["Au", "4e", 0, 0.289, 0.25], ["C", "8f", 0.0995, 0.2934, 0.5281], ["C", "8f", 0.1085, 0.0756, 0.0521], ["N", "8f", 0.1587, 0.2931, 0.6901], ["N", "8f", 0.1706, 0.1228, 0.0714], ["N", "8f", 0.2081, 0.3931, 0.1793], ["H", "8f", 0.1519, 0.4256, 0.0838], ["H", "8f", 0.2038, 0.353, 0.3294], ["H", "8f", 0.2447, 0.4733, 0.2281]], "relaxed_in": "r²SCAN+rVV10", "starting_structure": "a measured one from the Crystallography Open Database"}, "values": {"magnetic_order": "antiferromagnetic", "kind_of_order_is_decided_in_this_method": false, "net_moment_μB_per_formula_unit": 0.0, "site_moments_μB": {"Ni": [1.64, -1.64]}, "with_spin_orbit": {"sizes_of_spin_moments_μB": {"Ni": 1.64}}, "without_it_on_the_same_k_points": {"sizes_of_spin_moments_μB": {"Ni": 1.64}}, "list_of_orders": [{"order": "the ground state's order (spins opposed in all of the Ni–Ni pairs at 5.90 Å, none at 6.02 Å and all at 8.26 Å)", "energy_meV_per_magnetic_atom": -0.3}, {"order": "spins opposed in none of the Ni–Ni pairs at 5.90 Å, none at 6.02 Å and all at 8.26 Å", "energy_meV_per_magnetic_atom": -0.3}, {"order": "spins opposed in half of the Ni–Ni pairs at 5.90 Å, all at 6.02 Å and none at 8.26 Å", "energy_meV_per_magnetic_atom": -0.2}, {"order": "spins opposed in half of the Ni–Ni pairs at 5.90 Å, none at 6.02 Å and half at 8.26 Å", "energy_meV_per_magnetic_atom": -0.1}, {"order": "parallel spins", "energy_meV_per_magnetic_atom": 0}]}, "ground_state": {"method": "r²SCAN+rVV10", "program": "dft", "energy_above_hull_meV_per_atom": 177}, "notes_on_the_results": {"notes": ["By their coarse meshes of k-points, the list's energies can be several meV off.", "The lowest orders that were compared lie within 1 meV per magnetic atom of each other, so in this method the crystal would order only below about 10 K, if at all, unless other pairs of spins couple more strongly.", "Its volume ends 5% smaller than in the measured structure from which it began.", "The magnetic order is undecided, since the lowest states are too close to rank with confidence. One of them has a net moment of 2.0 μB per formula unit, and the values are for another. Spins are opposed in all of the Ni–Ni pairs at 5.90 Å and in none at 6.02 Å. The spins form alternating (110) layers, 4.3 Å apart.", "This is the lowest state found from nine collinear starts. The list's distances and energies, per Ni, are from rougher runs with fewer k-points, on the structure relaxed from parallel spins. With the full k-points, and relaxed only where that promised a gain, this state lies 0.2 meV per Ni below parallel spins. Relaxing this order promised next to no gain, so its structure is the one to which the parallel start relaxed. The gap depends on the order: in r²SCAN+rVV10 and on the same k-points, another state, with a net moment of 2.0 μB per formula unit, has a gap that is 0.06 eV narrower. The list leaves out further states, from 0.0 up."]}}